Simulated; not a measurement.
{"formula": "Mg2HfVO6", "space_group": "P1", "property": "spontaneous polarisation and its reversal", "method": {"name": "r²SCAN+U (U = 1 eV on V), by the Berry phase along a path from a relaxed non-polar structure, at 0 K", "program": "The DFT code, with our own scripts for that structure, the path, the branch and the barrier", "known_error": "In our tests on 22 ferroelectric phases, the polarisation at 0 K was typically 28% from the one measured at finite temperature and usually too high, by half or more in all five with barriers under 5 meV per atom. At worst it was 6.6 times the measured one in SrBi₂Ta₂O₉ and 3.5 times in Sn₂P₂S₆, or 1.9 and 2.3 times other published values, which we took up only after seeing those misses. No measurement tests the barrier or the field."}, "notes": ["The polarisation by this route is the change from the reference, a non-polar structure halfway to the reversed crystal, on the one branch that the Berry phase follows over 10 points of a path from there to the crystal, which are interpolated and not relaxed. It is the charge that this route carries, and one that moves other atoms, or turns whole molecules, can give another size or the opposite sign.", "The components add as vectors along the cell's oblique axes, and so aren't projections.", "The shifts of the crystal's sites run from the reference to the crystal, and are measured from the mean of the O atoms.", "References were sought only in the crystal's primitive cell. An antipolar order that needs a larger cell wasn't tried, and could lie far lower, even below the crystal.", "The values leave out spin–orbit coupling.", "The remaining notes are on the crystal's structure and ground state.", "r²SCAN+U can choose the wrong magnetic order, or give one to a crystal that really has none.", "A U can give moments to a compound with one d electron that really has none, as it does the metal SrVO₃, and VO₂, whose ions really pair."], "caution": "Some of these results are doubtful; see the notes after them.", "values": {"spontaneous_polarisation_μC_per_cm2": null, "switching_barrier_upper_bound_meV_per_atom": 87.2, "polar_well_depth_upper_bound_meV_per_atom": null, "ideal_switching_field_upper_bound_MV_per_cm": null, "polarisation_by_this_route_μC_per_cm2": 88.4, "its_components_along_the_axes_μC_per_cm2": {"a": -15.1, "b": -35.0, "c": 103}, "quanta_between_branches_μC_per_cm2": {"a": 77.3, "b": 77.5, "c": 82.8}, "shifts_along_the_polarisation_Å": {"Mg1": 0.14, "Mg2": 1.47, "Hf": 0.3, "V": 0.24, "O1": -0.07, "O2": 0.11, "O3": -0.14, "O4": 0.1, "O5": -0.09, "O6": 0.09}, "reference_band_gap_eV": 1.0, "reference_energy_above_the_crystal_meV_per_atom": null, "reference_structure": {"space_group": "P-1", "cell": {"a": 5.096, "b": 5.127, "c": 5.632, "alpha": 90.77, "beta": 116.42, "gamma": 119.5}, "sites": [["Mg", "2i", 0.4006, 0.1973, 0.6026], ["Hf", "1a", 0, 0, 0], ["V", "1g", 0, 0.5, 0.5], ["O", "2i", 0.1023, 0.2318, 0.7218], ["O", "2i", 0.1456, 0.3886, 0.2802], ["O", "2i", 0.4877, 0.8706, 0.7234]]}}, "structure": {"cell": {"a": 5.127, "b": 5.143, "c": 5.49, "alpha": 62.16, "beta": 62.52, "gamma": 60.53}, "sites": [["Mg", "1a", 0, 0, 0], ["Mg", "1a", 0.4958, 0.5109, 0.498], ["Hf", "1a", 0.7915, 0.789, 0.6364], ["V", "1a", 0.2925, 0.3032, 0.1247], ["O", "1a", 0.0861, 0.4031, 0.833], ["O", "1a", 0.176, 0.9311, 0.3206], ["O", "1a", 0.3931, 0.6885, 0.8268], ["O", "1a", 0.5478, 0.2038, 0.3158], ["O", "1a", 0.6733, 0.0951, 0.8295], ["O", "1a", 0.9113, 0.5807, 0.3161]], "relaxed_in": "r²SCAN+U (U = 1 eV on V)", "starting_structure": "a calculated one from the Alexandria database"}, "ground_state": {"method": "r²SCAN+U", "program": "dft", "energy_above_hull_meV_per_atom": 66, "magnetic_order": "ferromagnetic", "kind_of_order_is_decided_in_this_method": false}, "notes_on_the_results": {"notes": ["The polarisation is given as this route's and not as the crystal's, since the crystal nearly has a centre of symmetry but for the order of its elements. The route takes ions to other sites, and the crystal's own distortion may give far less.", "Relaxed with its symmetry held, the reference came out 35.1 meV per atom above the crystal. It is given with its own axes, origin and order of sites.", "The path has a hump, 46% of the way from the crystal to the reference. It may be far smaller or absent on a better path, and another route could be easier. Without the hump, the barrier would be the reference's own height.", "The ideal field, which is too unsure to be given as a value, came out as at most 48.8 MV/cm, from the path's steepest slope of the energy against the polarisation, with the whole crystal turning over at once. Real crystals switch at far lower fields, by moving the walls between domains, if they don't break down first.", "The path has a gap at every point that was calculated.", "With a U this crystal's electrons have several states, which weren't searched again in the reference. That could therefore lie lower, so its energy, the well's depth and the field aren't given as values. Where a reference slides back into the crystal, it is relaxed again from a symmetric filling of the orbitals, which can leave it tens of meV per atom too high.", "The remaining notes are on the crystal's structure and ground state.", "The magnetic order is undecided, since the lowest states are too close to rank with confidence.", "The gap depends on the order: in r²SCAN+U and on the same k-points, another state, with opposed spins and no net moment, has a gap that is 0.13 eV wider."]}, "run_times": {"this_property": ["r²SCAN+U relaxation, 2 runs (10 atoms, spin-polarised): 35 s (100 k-points, 12 steps) and 35 s (392 k-points, 2 steps) on 16 vCPUs (AMD EPYC).", "r²SCAN+U single point with band energies, 3 runs (10 atoms, 392 k-points, spin-polarised): from 26 s (bands at 15 k-points) to 34 s (bands at 262 k-points) on 16 vCPUs (AMD EPYC), summing to 88 s.", "r²SCAN+U single point with Berry-phase polarisation, 12 runs (10 atoms, 7×7×7 k-mesh, spin-polarised): 25 to 41 s each on 16 vCPUs (AMD EPYC), summing to 6.5 min.", "Together these used 2.4 vCPU-hours."]}}